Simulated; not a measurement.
{"formula": "Na2Ti2As2O", "space_group": "I4/mmm", "property": "sound speeds, the Debye temperature, and rough estimates of the thermal conductivity", "method": {"name": "Christoffel's equation for sound, starting from the crystal as relaxed in RPBE", "program": "dft", "run_in": "RPBE", "by_quantity": ["Debye temperature, longitudinal speed of sound, transverse speed of sound: RPBE, from the elastic constants"], "in_general": "The elastic constants, from strained cells in the ground state's own method, give the speeds and the Debye temperature. Cahill's model gives the conductivity of a glass, and Slack's formula a rough one for the crystal, with no scattering calculated and the anharmonicity guessed from Poisson's ratio. In our test on 51 measured crystals, with r²SCAN's elastic constants, Slack's was typically off by a factor of 2.6, either way. The ground state's own program gives the stresses. Our own scripts fit the elastic constants to them, and apply the published formulas."}, "structure": {"cell": {"a": 4.115, "c": 15.618}, "sites": [["Na", "4e", 0, 0, 0.1813], ["Ti", "4c", 0, 0.5, 0], ["As", "4e", 0, 0, 0.3833], ["O", "2a", 0, 0, 0]], "relaxed_in": "RPBE", "starting_structure": "a calculated one from the Materials Project"}, "values": {"longitudinal_sound_speed_of_a_polycrystal_in_km/s": 5.2, "shear_sound_speed_of_a_polycrystal_in_km/s": 3.05, "Debye_mean_of_the_sound_speeds_in_km/s": 3.3, "highest_sound_speed_in_any_direction_in_km/s": 6.52, "lowest_sound_speed_in_any_direction_in_km/s": 2.56, "acoustic_impedance_of_a_polycrystal_in_MRayl": 20.1, "Debye_temperature_from_the_elastic_constants_in_K": 369, "least_lattice_thermal_conductivity_at_300_K_by_Cahill's_model_in_W/(m_K)": 0.81, "lattice_thermal_conductivity_at_300_K_by_Slack's_formula_in_W/(m_K)": 8.3}, "notes_on_the_results": {"notes": ["Sound, from the elastic constants by the DFT code's RPBE: in a polycrystal 5.20 km/s lengthwise and 3.05 in shear, from a bulk modulus of 56.3 GPa, a shear modulus of 36.0 GPa and a density of 3.86 g/cm³. Its acoustic impedance is 20.1 MRayl.", "The three waves' speeds in km/s are 6.03, 4.00 and 2.56 along a; 4.19, 2.56 and 2.56 along c. Over all directions they range from 2.56 to 6.52.", "Debye temperature: 369 K, from a mean speed of 3.30 km/s, which is over the single crystal's directions and weights the slowest waves most.", "Cahill's model gives 0.81 W/(m K) at 300 K for the conductivity that its lattice would have as a glass, which is roughly the least that it could have.", "Slack's formula gives 8.3 W/(m K) at 300 K, for 7 atoms in the primitive cell and a Grüneisen parameter of 1.44, which is only guessed from Poisson's ratio, 0.24. No scattering of phonons was calculated."]}, "run_times": {"this_calculation": ["RPBE relaxation in a fixed cell for the elastic constants, 9 runs (28 atoms, 6×6×6 k-mesh, spin-polarised): from 1.7 min (3 steps) to 11 min (6 steps) on 16 vCPUs, summing to 40 min."]}}